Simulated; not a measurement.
{"formula": "La4ZnGa3", "space_group": "I4/mmm", "property": "vacancy", "of": {"defect": "La vacancy", "charge": 0}, "method": {"name": "r²SCAN supercell, relaxed in a fixed cell", "program": "dft", "known_error": "In 25 pure metals the vacancy's energy was 0.3 eV from the measured one on average and up to 1.1 eV off; no alloy or metallic compound was checked, and of magnetic compounds only two oxides, whose O vacancies were 0.3 and 0.9 eV too high."}, "notes": ["It is in a supercell of 48 atoms that repeats every 11.3 Å.", "Its cell was run without spin, so no moment was looked for.", "In the compound the chemical potential of La is at most its element's, and wherever it is lower, the vacancy costs less by as much."], "caution": "Some of these results are doubtful; see the notes after them.", "structure": {"cell": {"a": 5.313, "c": 15.214}, "sites": [["La", "8g", 0, 0.5, 0.1251], ["Zn", "2a", 0, 0, 0], ["Ga", "2b", 0, 0, 0.5], ["Ga", "4e", 0, 0, 0.2478]], "relaxed_in": "r²SCAN", "starting_structure": "a calculated one from the Alexandria database"}, "values": {"formation_energy_with_its_atom_put_in_its_element_eV": 2.29, "the_same_with_no_atom_moved_eV": 2.75, "element_as": "double hcp La (space group P6_3/mmc)", "change_of_net_moment_muB": null}, "ground_state": {"method": "r²SCAN", "program": "dft", "energy_above_hull_meV_per_atom": 50, "magnetic_order": "none"}, "notes_on_the_results": {"notes": ["Relaxing moves the nearest atoms: 6 Ga by 0.04 to 0.27 Å outwards; 2 Zn by 0.06 to 0.28 Å outwards; 6 La by 0.16 to 0.39 Å inwards. The only distance that shortens by 0.4 Å or more, to under 3.6 Å, is Ga–Ga, from 3.76 to 3.21 Å.", "One La lies 7.6 Å away, about as far as the supercell reaches, yet its bond to one Ga, which is 6.2 Å from the defect, goes from 3.25 to 3.38 Å. So the distortion may be that of the defect and its copies together, and a lone one's may differ. A learned potential (PET-OMat) gave DFT its first guess, and found no other low minimum by pushing the atoms around this vacancy. From the undistorted crystal, DFT reached the same energy."]}, "run_times": {"this_property": ["The learned potential PET-OMat, relaxations of a supercell with a vacancy (47 atoms, 1 defect position): 28 s on 16 vCPUs (AMD EPYC).", "r²SCAN relaxation in a fixed cell, 3 runs (18 k-points): from 1.7 min (48 atoms, 5 steps) to 4.4 min (47 atoms, 8 steps) on 16 vCPUs, summing to 8.0 min.", "r²SCAN single point, 3 runs: from 49 s (8 atoms, 720 k-points) to 3.5 min (47 atoms, 120 k-points) on 16 vCPUs, summing to 5.2 min.", "r²SCAN single point (8 atoms, 108 k-points): 15 s on 4 vCPUs (Intel Xeon).", "Together these used 3.7 vCPU-hours.", "Its runs, timed or not, include those on the perfect crystal, but not any shared ones behind its element's energy."]}}